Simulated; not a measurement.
{"formula": "RbK(OH)Br", "space_group": "P2_1/m", "property": "band gap", "method": {"name": "HSE06, without phonons or spin–orbit coupling, but for the values that name the coupling", "program": "dft", "known_error": "In our tests on crystals other than halides to which it gave 4 to 6 eV, HSE06 missed 14 measured band gaps by 0.4 eV on average, nearly always too narrow, and 28 edges of absorption by as much, either way."}, "values": {"band_gap_eV": 5.12, "gap_type": "direct", "valence_top_at": "Γ", "conduction_bottom_at": "Γ", "least_direct_gap_eV": 5.12, "band_gap_with_spin_orbit_eV": 5.11}, "structure": {"cell": {"a": 6.77, "b": 4.321, "c": 8.61, "beta": 108.61}, "sites": [["Rb", "2e", 0.2082, 0.25, 0.3859], ["K", "2e", 0.2076, 0.25, 0.9676], ["O", "2e", 0.8126, 0.25, 0.8358], ["H", "2e", 0.6621, 0.25, 0.8003], ["Br", "2e", 0.6723, 0.25, 0.2845]], "relaxed_in": "r²SCAN+rVV10", "starting_structure": "a calculated one from the Open Quantum Materials Database"}, "ground_state": {"method": "r²SCAN+rVV10", "program": "dft", "energy_above_hull_meV_per_atom": 15, "band_gap_eV": 4.11, "magnetic_order": "none"}, "notes_on_the_results": {"notes": ["The gap with spin–orbit coupling is HSE06's, less the 0.01 eV that the coupling takes from the gap in r²SCAN on this structure."]}, "run_times": {"this_property": ["HSE06 single point with band energies (10 atoms, 30 k-points, bands at 8 k-points): 7 s on 16 vCPUs (AMD EPYC).", "r²SCAN single point, 2 runs (10 atoms): 5 s (36 k-points) and 8 s (144 k-points) on 4 vCPUs (Intel Xeon).", "r²SCAN single point with band energies (10 atoms, 36 k-points, bands at 108 k-points): 12 s on 16 vCPUs (Intel Xeon).", "r²SCAN single point with band energies (10 atoms, 36 k-points, bands at 30 k-points): 13 s on 4 vCPUs (Intel Xeon).", "r²SCAN+SOC single point with band energies (10 atoms, 36 k-points, with a search for the band edges over many further k-points): 11 s on 16 vCPUs (Intel Xeon).", "Together these used 9.7 vCPU-minutes.", "Of these, the runs added for a study of the band edges with spin–orbit coupling (methods run: r²SCAN, r²SCAN+SOC) used 7.9 vCPU-minutes.", "A calculation may also rest on runs that weren't added for it."]}}